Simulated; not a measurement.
{"formula": "AuSeO4", "space_group": "P-1", "property": "one free layer's structure and bands, and the energy to peel it off the crystal", "method": {"name": "r²SCAN+rVV10, with HSE06 for the gap that is marked so", "program": "dft", "known_error": "In our tests its exfoliation energies lay within the wide scatter of measurements for three crystals and 35% under the one measurement for a fourth, the gaps of 11 monolayers were on average a fifth narrower than tunnelling spectra give on a substrate (which itself narrows them), and the ionisation energies of three dichalcogenides were within 0.15 eV of the usual values on a substrate, so that with the narrow gaps their affinities came out 0.4 to 0.6 eV too large, while wide-gap BN's ionisation energy was 1.5 eV too small. Those tests were all without HSE06."}, "notes": ["Energies are for each Å² that the layer has in the crystal.", "Here k is in the reciprocal vectors of the layer's cell.", "The layer's other figures leave out spin–orbit coupling.", "The layer was relaxed with about 14 Å of vacuum between its images, keeping its symmetry, and wasn't tested for distortions or unstable vibrations.", "The space group and the ground state are the bulk crystal's, as are the sizes of the errors in the later notes, though their warnings about the method hold for the layer too."], "caution": "Some of these results are doubtful; see the notes after them.", "values": {"exfoliation_energy_meV_per_Å2": null, "layer_band_gap_eV": null, "layer_spacing_in_the_crystal_Å": 4.22, "shortest_contact_between_layers_Å": 2.78}, "structure": {"free_layer": {"layer_group_in_its_standard_setting": "p-1", "cell": {"a": 4.79, "b": 9.085, "gamma": 113.39}, "columns": ["element", "x", "y", "height_Å"], "atoms": [["Au", 0.0, 0.0, 0.0], ["Au", 0.5, 0.5, 0.0], ["Se", 0.3594, 0.7852, -1.215], ["Se", 0.6406, 0.2148, 1.215], ["O", 0.3355, 0.6905, -2.571], ["O", 0.6471, 0.9729, -1.178], ["O", 0.0438, 0.8268, -1.09], ["O", 0.6101, 0.3062, -0.196], ["O", 0.3899, 0.6938, 0.196], ["O", 0.9562, 0.1732, 1.09], ["O", 0.3529, 0.0271, 1.178], ["O", 0.6645, 0.3095, 2.571]], "relaxed_in": "r²SCAN+rVV10"}, "bulk_crystal": {"cell": {"a": 4.874, "b": 5.095, "c": 8.093, "alpha": 91.05, "beta": 99.63, "gamma": 111.78}, "sites": [["Au", "1a", 0, 0, 0], ["Au", "1g", 0, 0.5, 0.5], ["Se", "2i", 0.4284, 0.047, 0.7422], ["O", "2i", 0.2059, 0.7073, 0.7356], ["O", "2i", 0.2014, 0.9048, 0.2142], ["O", "2i", 0.3829, 0.2122, 0.5798], ["O", "2i", 0.3863, 0.2019, 0.9202]], "relaxed_in": "r²SCAN+rVV10", "starting_structure": "a calculated one from the Alexandria database"}}, "ground_state": {"method": "r²SCAN+rVV10", "program": "dft", "energy_above_hull_meV_per_atom": 110, "magnetic_order": "none"}, "notes_on_the_results": {"notes": ["The state of the free layer is in doubt, since its cell was still changing at our limit on its steps. So the relaxed layer's figures are unreliable, and none is given as a value. Its structure is given as its runs left it.", "The layer changes its shape when it's freed, with atoms moving by up to 0.7 Å.", "The layer's gap comes out indirect, with its valence top at k = (0.5, −0.5) and its conduction bottom at k = (0.5, 0), but by under 0.1 eV, too little for the method to settle.", "In HSE06, by the DFT code, at the same positions and without spin–orbit coupling, the layer's gap is 2.20 eV, direct or nearly so. The crystal's gap in HSE06 is 1.07 eV.", "In the DFT code's r²SCAN+rVV10, the layer's gap is 1.11 eV with spin–orbit coupling and 1.27 eV without.", "The shortest contact between the crystal's layers is Au–O, which may be partly a chemical bond, unlike those in the van der Waals crystals of our tests.", "The remaining notes are on the crystal's structure and ground state.", "In r²SCAN+rVV10, a gap as narrow as this crystal's is often half the real one, or less."]}, "run_times": {"this_property": ["r²SCAN+rVV10 single point, 13 runs (12 atoms): from 6 s (28 k-points, cell with vacuum) to 14 s (252 k-points) on 16 vCPUs (AMD EPYC), summing to 2.3 min.", "r²SCAN+rVV10 single point, 2 runs (12 atoms, cell with vacuum): 11 s (12 k-points) and 14 s (15 k-points) on 4 vCPUs (AMD EPYC).", "r²SCAN+rVV10 relaxation in a fixed cell, 12 runs (12 atoms, 28 k-points, cell with vacuum): from 13 s (6 steps) to 24 s (7 steps) on 16 vCPUs (AMD EPYC), summing to 3.5 min.", "r²SCAN+rVV10 single point with band energies, 4 runs (12 atoms, 15 k-points, cell with vacuum): from 14 s (bands at 47 k-points) to 22 s (bands at 85 k-points) on 16 vCPUs (AMD EPYC), summing to 71 s.", "HSE06 single point with band energies (12 atoms, 15 k-points, bands at 3 k-points, cell with vacuum): 18 s on 32 vCPUs (AMD EPYC).", "HSE06 single point with band energies (12 atoms, 90 k-points, bands at 8 k-points): 28 s on 16 vCPUs (AMD EPYC).", "r²SCAN+rVV10+SOC single point with band energies, 2 runs (12 atoms, 12 k-points, cell with vacuum): 19 s (bands at 13 k-points) and 20 s (with a search for the band edges over many further k-points) on 16 vCPUs (AMD EPYC).", "Together these used 2.4 vCPU-hours."]}}